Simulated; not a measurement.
{"formula": "AgPuBr6", "space_group": "C2/m", "property": "Bader charges", "method": {"name": "r²SCAN+rVV10, with Bader's analysis of the density", "program": "our DFT code", "known_error": "In our tests on over 100 crystals, our DFT code's and VASP's mean charges of an element differed by 0.01 e in the median, and by about 0.3 e at most, in perchlorates, where our DFT code's match a calculation with all the electrons."}, "notes": ["Sites are numbered by element in the order of the structure's list, and are given only where an element's atoms differ by 0.05 e or more.", "A Bader charge is not an oxidation state: in a salt it's usually smaller, and in an alloy it also counts how the atoms share the space.", "Our own script averages the atoms' charges, and gives any maximum of the density on a bond between two like atoms of a non-metal or metalloid to those atoms.", "The values leave out spin–orbit coupling.", "The remaining notes are on the crystal's structure and ground state.", "A partly filled 5f shell has several states in r²SCAN, and a calculation can end in one that is up to 0.1 eV per atom above the lowest, with another gap and another ranking of the magnetic orders.", "r²SCAN puts the filled 5f levels of plutonium too high and the empty ones too low, so the real gap may be much wider than r²SCAN's, as it was by 1.5 to 2 eV in our tests of three dioxides.", "The ground state's band edges weren't searched for again with spin–orbit coupling, so its gap with that may be too wide. The ground state's two gaps alone don't show whether spin–orbit coupling has inverted the bands.", "With spin–orbit coupling a gap in r²SCAN+rVV10 is usually too narrow, unless the bands are inverted, so it needn't be nearer the real one than the gap without.", "r²SCAN+rVV10 can choose the wrong magnetic order, or give one to a crystal that really has none."], "caution": "The crystal's structure or ground state is in some doubt; see the notes after the results.", "structure": {"cell": {"a": 6.837, "b": 11.505, "c": 6.872, "beta": 113.26}, "sites": [["Ag", "2a", 0, 0, 0], ["Pu", "2d", 0, 0.5, 0.5], ["Br", "4i", 0.2663, 0, 0.7362], ["Br", "8j", 0.2356, 0.1696, 0.2401]], "relaxed_in": "r²SCAN+rVV10", "starting_structure": "a calculated one from the Alexandria database"}, "values": {"mean_charges_e": {"Ag": 0.66, "Pu": 2.03, "Br": -0.45}, "charges_of_unlike_sites_e": {"Br1": -0.51, "Br2": -0.42}, "mean_basin_volumes_Å3": {"Ag": 18.2, "Pu": 18.9, "Br": 35.2}}, "ground_state": {"method": "r²SCAN+rVV10", "program": "our DFT code", "energy_above_hull_meV_per_atom": 30, "magnetic_order": "antiferromagnetic"}, "notes_on_the_results": {"notes": ["The remaining notes are on the crystal's structure and ground state.", "The ground state's moments on plutonium are the spins alone, without the orbital moments that spin–orbit coupling brings. The real moments on plutonium, and their order, may be quite different, or they may vanish."]}, "run_times": {"this_property": ["Our DFT code, r²SCAN+rVV10 single point with Bader charges (32 atoms, 48 k-points, spin-polarised): 3.0 min on 16 vCPUs (Intel Xeon)."]}}